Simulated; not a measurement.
{"formula": "Sr2Pd5Sb2", "space_group": "P4/mmm", "property": "Bader charges", "method": {"name": "r²SCAN, with Bader's analysis of the density", "program": "our DFT code", "known_error": "In our tests on over 100 crystals, our DFT code's and VASP's mean charges of an element differed by 0.01 e in the median, and by about 0.3 e at most, in perchlorates, where our DFT code's match a calculation with all the electrons."}, "notes": ["Sites are numbered by element in the order of the structure's list, and are given only where an element's atoms differ by 0.05 e or more.", "A Bader charge is not an oxidation state: in a salt it's usually smaller, and in an alloy it also counts how the atoms share the space.", "Our own script averages the atoms' charges, and gives any maximum of the density on a bond between two like atoms of a non-metal or metalloid to those atoms.", "Electrons between the atoms, as in an electride, count as an atom's unless the density has a maximum there.", "The values leave out spin–orbit coupling."], "structure": {"cell": {"a": 4.763, "c": 8.701}, "sites": [["Sr", "1a", 0, 0, 0], ["Sr", "1b", 0, 0, 0.5], ["Pd", "1c", 0.5, 0.5, 0], ["Pd", "4i", 0, 0.5, 0.2086], ["Sb", "2h", 0.5, 0.5, 0.3259]], "relaxed_in": "r²SCAN", "starting_structure": "a calculated one from the Alexandria database"}, "values": {"mean_charges_e": {"Sr": 1.41, "Pd": -0.57, "Sb": 0.02}, "charges_of_unlike_sites_e": {"Sr1": 1.34, "Sr2": 1.48, "Pd1": -0.47, "Pd2": -0.6}, "mean_basin_volumes_Å3": {"Sr": 18.3, "Pd": 22.2, "Sb": 24.9}}, "ground_state": {"method": "r²SCAN", "program": "our DFT code", "energy_above_hull_meV_per_atom": 100, "magnetic_order": "none"}, "run_times": {"this_property": ["Our DFT code, r²SCAN single point with Bader charges (9 atoms, 432 k-points): 30 s on 4 vCPUs (Intel Xeon)."]}}